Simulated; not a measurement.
{"formula": "NiMnSe4", "space_group": "P2/m", "property": "altermagnetism and spin splitting", "method": {"name": "r²SCAN+rVV10", "program": "dft", "known_error": "Its classing of a given order agreed with a second analysis for all 137 antiferromagnets in our tests, so it is as sure as the calculated order and structure."}, "notes": ["These values belong to the calculated collinear order, which may well not be the real one, and another order would have others.", "The remaining notes are on the crystal's structure and ground state.", "Without a U, r²SCAN+rVV10 can turn an insulating sulfide or selenide with moments into a metal, as r²SCAN did GaV₄S₈ in our tests, though most such metals had no gap in HSE06 either.", "r²SCAN+rVV10 can give a metal moments that are too large, or that the real one lacks, and can choose the wrong order."], "values": {"is_altermagnet": false, "largest_spin_moment_within_a_sphere_μB": 3.11}, "structure": {"cell": {"a": 6.062, "b": 3.52, "c": 6.061, "beta": 109.63}, "sites": [["Ni", "1a", 0, 0, 0], ["Mn", "1e", 0.5, 0.5, 0], ["Se", "2m", 0.2478, 0, 0.7624], ["Se", "2n", 0.2355, 0.5, 0.2291]], "relaxed_in": "r²SCAN+rVV10", "starting_structure": "a calculated one from the Alexandria database"}, "ground_state": {"method": "r²SCAN+rVV10", "program": "dft", "energy_above_hull_meV_per_atom": 42, "magnetic_order": "antiferromagnetic"}, "notes_on_the_results": {"notes": ["In the calculated order, spins are parallel out to 3.52 Å, and opposed in half of the Mn–Mn pairs at 6.06 Å and in all at 6.99 Å. The real crystal's pattern can be another.", "It isn't an altermagnet, since a translation takes one spin's atoms to the other's, which makes the two spins' bands the same at every k-point. None of the orders that were searched is one."]}}